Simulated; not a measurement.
{"formula": "BaTiGe2O7", "space_group": "C2", "property": "refractive index and optical absorption", "method": {"name": "r²SCAN by independent particles, moved to HSE06's gap, without excitons, local fields, phonons or spin–orbit coupling", "program": "dft", "known_error": "In our tests on 54 crystals with direct gaps over 1.2 eV, it missed the refractive index measured below the gap by 3% on average, while Abbe numbers were about a quarter too high, and absorption near the edge was often only half the measured."}, "notes": ["The onsets share the error of HSE06's gap. In our tests on 35 oxides of early transition metals to which it gave over 4 eV, HSE06's gap was always wider than the measured one, mostly an edge of absorption, by 1.0 eV on average.", "The remaining notes are on the crystal's structure and ground state.", "In a wide-gap oxide of Ti, V, Nb, Ta, Mo or W, the gap in r²SCAN is typically 0 to 15% below the measured edge of absorption, by our tests."], "values": {"refractive_index_at_long_wavelengths": 1.93, "electronic_permittivity": 3.73, "refractive_index_at_589_nm": 1.98, "refractive_index_at_589_nm_by_polarisation": {"along b": 1.95, "at 18° from c": 1.98, "at 25° from a": 2.0}, "birefringence_at_long_wavelengths": 0.045, "birefringence_at_589_nm": 0.049, "abbe_number": 30, "onset_of_direct_absorption_at_1_per_μm_eV": 4.72, "onset_above_band_gap_eV": 0.17, "onset_of_direct_absorption_at_10_per_μm_eV": 5.14, "direct_absorption_at_589_nm_per_μm": 0, "efficiency_of_an_ideal_solar_cell_0.5_μm_thick_by_direct_absorption_percent": 0.0}, "structure": {"cell": {"a": 7.192, "b": 8.562, "c": 4.822, "beta": 97.46}, "sites": [["Ba", "2a", 0, 0, 0], ["Ti", "2a", 0, 0.5739, 0], ["Ge", "4c", 0.2195, 0.2576, 0.4371], ["O", "2b", 0, 0.1707, 0.5], ["O", "4c", 0.1369, 0.7589, 0.2498], ["O", "4c", 0.1584, 0.4238, 0.228], ["O", "4c", 0.189, 0.614, 0.7707]], "relaxed_in": "r²SCAN", "starting_structure": "a guess, made by putting other elements into a known structure and scaling its cell"}, "ground_state": {"method": "r²SCAN", "program": "dft", "energy_above_hull_meV_per_atom": 111, "magnetic_order": "none"}, "notes_on_the_results": {"notes": ["Every transition is moved up by 1.33 eV, which makes the least direct gap 4.65 eV, as in HSE06. The band gap in HSE06 is 4.55 eV, and without phonons nothing is absorbed between the two.", "The transition across r²SCAN's least direct gap, at Γ, is weak: its Kane energy 2|p|²/m is 0.07 eV, as a mean over polarisations. The first transition at that point whose mean Kane energy is 1 eV or more lies 1.74 eV higher.", "Some polarisation reaches 1 per μm at 4.68 eV, and at 4.80 eV all of them do, a spread of 0.11 eV. The first polarisation lies at 30° from c and the last along b, 90° apart.", "Up to 12 eV, the mean ε₂, smoothed, has peaks of 3.6 at 5.7 eV, 4.0 at 6.4 eV and 3.1 at 10.1 eV."]}, "run_times": {"this_property": ["HSE06 single point with band energies (11 atoms, 36 k-points, bands at 7 k-points): 23 s on 16 vCPUs (AMD EPYC).", "r²SCAN single point with independent-particle optics, 2 runs (11 atoms, 120 k-points): 28 s (1 k-point for the optics, 28 empty bands) and 4.1 min (43 empty bands) on 4 vCPUs (AMD EPYC).", "Together these used 24 vCPU-minutes."]}}